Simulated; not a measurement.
{"formula": "EuCo9Si2", "space_group": "I4_1/amd", "property": "Mössbauer parameters", "of": {"nucleus": "151Eu"}, "method": {"name": "r²SCAN", "program": "dft", "known_error": "In our tests its isomer shifts missed 26 measured ones by 1.3 mm/s on average, of a range of 14."}, "notes": ["The parameters are for atoms at rest. Velocities are for the γ ray of 21.54 keV. The coupling is eQVzz, for the ground level's tabulated quadrupole moment Q of +903 mb (Stone, IAEA, INDC(NDS)-0833, 2021).", "The isomer shift is against EuF₃, from the density at the nucleus by a straight line that is fitted to the measured shifts of 26 sites. It spreads the shifts of Eu(II) about half as widely again as they are measured. For Eu(III) it has held only in oxides and a fluoride. Beside Cl and Br, r²SCAN left that ion partly divalent, and its shift 4 mm/s too low. We haven't compared this nucleus's calculated couplings with measured ones.", "Spin–orbit coupling is left out, which can move the gradients at and beside Eu. In our tests it moved some heavy elements' by next to nothing, and Bi's in Bi₂Se₃ by over half.", "The gradients are those of the magnetic state, whose order, uneven filling of the orbitals or slight distortion can give a site a gradient or an asymmetry that the structure's symmetry forbids.", "In a metal, Eu that is really trivalent or of intermediate valence can come out too nearly divalent, with a shift that is several mm/s too low.", "The remaining notes are on the crystal's structure and ground state.", "r²SCAN puts Eu's filled 4f levels too high, which narrows the gap of a compound of divalent Eu or closes it, and its volume can be 5% too small. It also binds trivalent Eu too weakly, by about 0.6 eV for each Eu atom beyond its usual error, in our test against measurement. r²SCAN puts the magnetic metals Cr, Fe and Co too low in energy beside many of their compounds, so one that has been made can seem unstable, most of all where that element is among its competing phases.", "r²SCAN can give a metal moments that are too large, or that the real one lacks, and can choose the wrong order."], "structure": {"origin_choice": 2, "cell": {"a": 9.569, "c": 6.486}, "sites": [["Eu", "4a", 0, 0.75, 0.125], ["Co", "4b", 0, 0.25, 0.375], ["Co", "32i", 0.1227, 0.0421, 0.1921], ["Si", "8d", 0, 0, 0.5]], "relaxed_in": "r²SCAN", "starting_structure": "a calculated one from the Materials Project"}, "values": {"sites": {"Eu": {"isomer_shift_mm_per_s": -3.1, "quadrupole_coupling_mm_per_s": 1.87, "Vzz_1e21_V_per_m2": 1.49, "asymmetry": 0, "Vzz_axis": "along c (towards a neighbouring Co)"}}}, "ground_state": {"method": "r²SCAN", "program": "dft", "energy_above_hull_meV_per_atom": 95, "magnetic_order": "ferrimagnetic"}, "notes_on_the_results": {"notes": ["No hyperfine field is given, since in our tests at Eu and Gd its contact part was 3 to 8 times the whole measured field."]}, "run_times": {"this_property": ["r²SCAN single point with electric field gradients, 2 runs (24 atoms, spin-polarised): 1.9 min (320 k-points) and 4.0 min (640 k-points) on 16 vCPUs."]}}